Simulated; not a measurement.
{"formula": "Tb2OsB6", "space_group": "Pbam", "property": "optical response and colour of a metal", "method": {"name": "r²SCAN", "program": "our DFT code", "known_error": "In our tests on 21 metals, its reflectance near 633 nm missed the measured one by 4 percentage points in the median, but by 19 to 28 in copper, TiN and AuAl₂, and in an earlier test by 38 in VN."}, "notes": ["The spectrum is that of independent particles, without local fields or spin–orbit coupling. The free electrons' damping isn't calculated, but taken as 0.1 eV. The transitions between bands are smeared by 0.1 eV, and their lifetimes, which would smooth peaks and dips, are left out.", "A reflectance is a flat surface's at normal incidence, and the colour is that of its mirror reflection in daylight. They and ε are means over polarisations. The film is free-standing and has that mean ε, and the sunlight is AM1.5G. The sphere is far smaller than the wavelength, and a value for a range is a mean over photon energy.", "The 4f electrons of Tb are held in the core, so every transition from or to them is missing.", "The lowest plasmon is taken as the first energy at which ε₁ rises through zero with an ε₂ under 2, or under 5 if that zero is sharp. The strongest peak of energy loss can lie far higher. Over 8 eV ε₁ often grazes zero, so the plasmon can be many eV wide, and another zero could have counted. Its energy hasn't been tested against measurement.", "The remaining notes are on the crystal's structure and ground state.", "Tb is calculated as trivalent, with its 4f electrons held in the core, so their moment and levels are left out. Its PAW file is pslibrary's, regenerated with an added f projector that was set by agreement with VASP.", "The ground state's values with spin–orbit coupling are our DFT code's without it, plus the changes that VASP finds in r²SCAN, since our DFT code can't add it with our PAW files that hold 4f electrons in the core."], "values": {"unscreened_plasma_energy_of_free_electrons_eV": 1.68, "least_unscreened_plasma_energy_over_polarisations_eV": 1.24, "polarisation_of_plasmon_and_onset": "along a", "lowest_plasmon_eV": 19.9, "interband_onset_eV": null, "reflectance_percent": {"450 nm": 44, "550 nm": 44, "633 nm": 44, "650 nm": 44}, "permittivity_at_633_nm": {"ε1": 14, "ε2": 14}, "interband_ε2": {"0.5 eV": 15, "0.75 eV": 11, "1 eV": 11, "1.25 eV": 11, "1.5 eV": 14, "2 eV": 14, "3 eV": 14, "5 eV": 10}, "colour_CIELAB": {"L*": 72, "a*": -1, "b*": 0, "C*": 1}, "sunlight_absorbed_by_an_opaque_piece_percent": 56, "daylight_through_a_10_nm_film_percent": 27, "width_of_hyperbolic_range_eV": 0.0, "absorption_of_a_small_sphere_in_water_um2_per_um3": {"400 to 700 nm": 9.6, "700 to 1350 nm": 3.2}, "mean_interband_ε2_from_800_to_2500_nm": 12}, "structure": {"cell": {"a": 9.18, "b": 11.543, "c": 3.67}, "sites": [["Tb", "4g", 0.0558, 0.1264, 0], ["Tb", "4g", 0.1772, 0.4136, 0], ["Os", "4g", 0.1375, 0.6783, 0], ["B", "4h", 0.0155, 0.2869, 0.5], ["B", "4h", 0.0538, 0.5676, 0.5], ["B", "4h", 0.1129, 0.9686, 0.5], ["B", "4h", 0.1326, 0.8137, 0.5], ["B", "4h", 0.21, 0.2324, 0.5], ["B", "4h", 0.2466, 0.58, 0.5]], "relaxed_in": "r²SCAN", "starting_structure": "a calculated one from the Materials Project"}, "ground_state": {"method": "r²SCAN", "program": "our DFT code", "energy_above_hull_meV_per_atom": 0, "magnetic_order_without_4f_moments": "none"}, "notes_on_the_results": {"notes": ["The free electrons' plasma energy is 1.68 eV (1.9 along a, 1.8 along b and 1.2 along c). The plasmon is given for light polarised along a, where the crystal conducts best. That polarisation's ε₁ first rises through zero at 0.50 eV, but with an ε₂ of 28 that is too damped to count as a plasmon. The lowest zero that is sharp, or has little loss, is the plasmon at 19.90 eV.", "Up to 8 eV, the mean ε₂ of the transitions between bands has a local peak of 16 at 2.5 eV. For light polarised along a, the ε₂ of the transitions between bands is already over 1 at 0.3 eV, the lowest energy that is looked at, so no onset is given. A clear window, in which it stays under 1 just above the plasmon, is looked for only where the plasmon lies under 5 eV.", "At 633 nm, depending on the polarisation, it reflects 42% along a, 45% along b and 44% along c, a contrast of 3 points.", "The absorption of a small sphere of it in water has no strong, clear peak between 0.5 and 5 eV, but rises to 35 μm² per μm³ by 5 eV. The sphere's plasmon needs ε₁ near −3.5 and a small ε₂.", "From 7.04 eV to 8 eV, the highest that is looked at, ε₁ is negative for one polarisation and positive for another, and that is the widest of several such stretches. But to count as hyperbolic it has to be larger in size than ε₂ in both, and no such range is 0.05 eV wide. Within that stretch it comes nearest at 7.99 eV, where ε is 1.7 + 9.2i along a, 1.5 + 8.0i along b and −0.70 + 8.2i along c."]}, "run_times": {"this_property": ["Our DFT code, r²SCAN single point with independent-particle optics (36 atoms, 162 k-points, 302 bands, k·p interpolation between the k-points): 2.9 min on 16 vCPUs (AMD EPYC)."]}}